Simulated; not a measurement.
{"formula": "Te", "space_group": "P3_121", "property": "point defect", "of": {"defect": "F on Te's site"}, "method": {"name": "HSE06 supercell at one k-point, with the atoms relaxed from where r²SCAN+rVV10 left them after a search in PBEsol, and corrected for its size, with r²SCAN+rVV10's changes of energy in a larger supercell of 117 atoms", "program": "VASP 6.6.1, with our DFT code for the band gap and the permittivities, our DFT code for the step to the valence-band top and the gap's change on relaxing, and pydefect 0.10.1 for the correction", "known_error": "Twenty donors' levels were 0.13 eV from measured ones on average, but the eight deeper than 0.1 eV were 0.3 off and the worst 1.2; those tests had no larger supercell and no relaxation in the hybrid. Any check of this hybrid's levels against measurement, here or in the notes, used r²SCAN's step from the supercell's highest filled level to the valence-band top. None was repeated with the hybrid's own step, which is used here. That step is calculated in our DFT code, and is taken to be the same in VASP."}, "notes": ["Charges from +1 to −1 were calculated, in a supercell of 54 atoms whose images lie 13.4 Å apart. There, at one mean-value k-point, away from Γ, VASP relaxed twelve defect structures with PBEsol, and then, with r²SCAN+rVV10, the best at each charge that the defect held. A relaxation stops, often at its first step in the second functional, once it is predicted to gain under 4 meV more in the first or 8 meV in the second, and that gain is counted. One that runs out of steps may have up to 50 meV left. The size correction (after Kumagai and Oba) uses a static permittivity of 38 to 54 by axis. Across a direct gap of only 0.34 eV that permittivity may be too large, and so the correction too small.", "Only the nearest neighbours are listed, so longer bonds may be left out.", "The remaining notes are on the crystal's structure and ground state.", "The ground state's two gaps alone don't show whether spin–orbit coupling has inverted the bands.", "With spin–orbit coupling a gap in r²SCAN+rVV10 is usually too narrow, unless the bands are inverted, so it needn't be nearer the real one than the gap without."], "caution": "Some of these results are doubtful; see the notes after them.", "values": {"host_band_gap_eV": 0.6, "stable_charges": [1, 0, -1], "transition_levels": [{"charges": "+1/0", "above_valence_band_eV": 0.24, "below_conduction_band_eV": 0.36}, {"charges": "0/-1", "above_valence_band_eV": 0.27, "below_conduction_band_eV": 0.33}], "capture_of_a_carrier": {"charge_before": 0, "captures": "electron", "zero_phonon_line_eV": 0.33, "relaxation_energy_eV": 0.26, "mean_phonon_energy_meV": 11, "huang_rhys_factor": 23.0, "classical_barrier_to_nonradiative_capture_eV": 0.01, "emission_peak_if_radiative_eV": null, "emission_width_at_300_K_eV": null}}, "structure": {"cell": {"a": 4.466, "c": 5.949}, "sites": [["Te", "3a", 0.2649, 0, "1/3"]], "relaxed_in": "r²SCAN+rVV10", "starting_structure": "a measured one from the Crystallography Open Database"}, "ground_state": {"method": "r²SCAN+rVV10", "program": "our DFT code", "energy_above_hull_meV_per_atom": 0, "magnetic_order": "none"}, "notes_on_the_results": {"notes": ["VASP then relaxed the perfect cell and three of the defect's structures in HSE06, on the same lattice but without dispersion forces. The perfect cell's atoms moved by up to 0.04 Å, which gained 0.27 eV, and the defect's structures were given the same moves beforehand. The valence-band top is the perfect cell's highest level, moved by HSE06's own step from its k-point to the true top, and the gap of 0.6 eV is HSE06's by our DFT code. These values leave out spin–orbit coupling, which narrows the ground state's gap by 0.18 eV. The step from the perfect cell's highest filled level to the valence-band top is 0.35 eV, by two HSE06 runs in our DFT code: the relaxed perfect supercell at its one k-point, and the crystal's own cell on a k-mesh, with its atoms given that part of the supercell's moves which keeps the crystal's symmetry. Having only one k-point shifts that level, usually downwards through the exact exchange, and counting the step from it cancels that error.", "With r²SCAN+rVV10, VASP also relaxed the states that are stable or nearly so in a larger supercell, of 117 atoms whose images lie 17.2 Å apart, and corrected them likewise. That changed their energies by −0.12 eV at +1, −0.13 eV at 0 and −0.14 eV at −1. HSE06 wasn't run in that cell, and its energies at those charges are given the same changes.", "As the Fermi level rises through the gap, the defect's charge goes from +1 to 0, then −1. (+1/0) lies 0.24 eV above the valence-band top and 0.36 eV below the conduction-band bottom. (0/−1) lies 0.27 eV above the valence-band top and 0.33 eV below the conduction-band bottom.", "Counting from the valence-band top, the study from r²SCAN+rVV10's energies, in the same gap, has (+1/0) at 0.14 eV; (0/−1) at 0.20 eV.", "At a charge of +1, it has 1 Te at 1.97 Å, where Te had 2 Te at 2.81 Å, and lies 1.1 Å off the site, and one Te atom has moved 0.7 Å away from the defect's site. At a charge of 0, with one unpaired electron and 50% of the atoms' spin on one Te, it has 1 Te at 1.97 Å, where Te had 2 Te at 2.81 Å, and lies 1.1 Å off the site. At a charge of −1, it has 1 Te at 1.96 Å, where Te had 2 Te at 2.81 Å, and lies 1.2 Å off the site.", "The defect's own relaxation in HSE06 gained 0.07 eV at +1, 0.04 eV at 0 and 0.05 eV at −1.", "At a charge of 0 the defect can capture an electron from the conduction-band bottom, which frees 0.33 eV. The atoms then move, by 5.6 amu^½ Å in mass-weighted distance, and give 0.26 eV to phonons, so the emission peaks at 0.08 eV. Of that relaxation, 0.03 eV is the correction for the cell's size, mostly for the ions' polarisation beyond it. The motion and its forces are only those within the cell. By the forces that set off that motion, the phonons' mean energy is 11 meV, and so the Huang–Rhys factor is 23. That makes the band 0.13 eV wide at half its height in the cold, and 0.27 eV at 300 K. The two states' parabolas cross 0.01 eV up, which is the classical barrier to capture without light. Any error in HSE06's gap passes into these energies. Stiff modes rule the phonons' mean energy, so the Huang–Rhys factor is a lower bound. By these energies so much of what the capture frees goes to phonons that it would hardly give light, so its peak and width are only for information. In our one test, HSE06 put the emission of C in GaN 0.6 eV too low.", "The charge 0 is stable by only 0.02 eV, which is within this method's error, so it may not be stable at all.", "The remaining notes are on the crystal's structure and ground state.", "Learned potentials relaxed some other structures of this formula and put them higher, and DFT didn't calculate them, so one may still be lower.", "In r²SCAN+rVV10, a gap as narrow as this crystal's is often half the real one, or less."]}, "run_times": {"this_property": ["Our DFT code, r²SCAN single point, 2 runs (3 atoms): 4 s (100 k-points) and 4 s (525 k-points) on 4 vCPUs.", "Our DFT code, r²SCAN single point with band energies, 5 runs (3 atoms): from 6 s (288 k-points, bands at 14 k-points) to 12 s (288 k-points, bands at 132 k-points) on 4 vCPUs, summing to 43 s.", "Our DFT code, HSE06 single point with band energies (3 atoms, 144 k-points, bands at 3 k-points): 27 s on 16 vCPUs (AMD EPYC).", "Our DFT code, r²SCAN DFPT Γ-point phonons, permittivity and Born charges with their ground state (3 atoms, 525 k-points, 972-point k-mesh for the density and further k-points of its own for the field's response): 2.9 min on 4 vCPUs (Intel Xeon Platinum 8259CL).", "pydefect, finite-size charge corrections, 17 runs: 2 to 3 s each on 4 vCPUs (AMD EPYC), summing to 35 s.", "Our DFT code, HSE06 single point of the perfect supercell for the step to the valence-band top (54 atoms, 1 k-point): 19 s on 16 vCPUs (Intel Xeon).", "Our DFT code, HSE06 single point with band edges, on the relaxed atoms, for the step to the valence-band top (3 atoms, 245 k-points): 10 s on 16 vCPUs (Intel Xeon).", "Our DFT code, HSE06 single point with band edges for the step to the valence-band top (3 atoms, 245 k-points): 51 s on 16 vCPUs (Intel Xeon).", "Its runs, timed or not, include those on the perfect crystal, and the semilocal search for the defect's structures."]}}